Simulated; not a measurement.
{"material": "amorphous Zn₆₅In₃₅ oxide", "family": "amorphous oxide semiconductors", "design": {"base": "Zn", "second": "In", "second_percent": 35, "third": null, "third_percent": 0, "fourth": null, "fourth_percent": 0}, "nominal_atomic_percent": {"In": 16.09, "O": 54.02, "Zn": 29.89}, "method": "One cell of this glass, which learned potentials quenched from the melt and DFT then relaxed. One cell's values scatter about the glass's. Springs kept the hot anions from pairing. So fast a quench leaves more disorder than a real glass has, and the composition may really crystallise or unmix. VASP then calculated the cells in r²SCAN+rVV10 at one k-point, without spin. A cell counts as relaxed if no force is over 0.15 eV/Å. A learned potential proposes how the ions follow a strain or a field, and directions in which it slides are pinned. That can leave one cell's modulus a fifth too high. The moduli are Voigt's averages, an upper bound. Neighbours are counted within 1.32 times the cation's usual distance to its three nearest anions, and their means are over the cations. The mean bond length averages each kind of bond's median. The formation energy is from the elements' crystals and molecules, whose runs had their own cutoff and k-meshes, with no correction. The electrons' responses are plain r²SCAN's. ε∞ is from our DFT code, by perturbation theory on a 3×3×3 mesh, with the cells as VASP had relaxed them. The ions' part of κ is VASP's, with Born charges from a finite field at one k-point. The spectrum is VASP's, of independent electrons on a 3×3×3 mesh, with the empty bands raised by HSE06's shift. Tauc's line is fitted where α is 30,000 to 200,000 per cm, and no gap is given where it ends well below the cells' lowest transitions. The index is at 633 nm, from our DFT code's ε∞, with that spectrum's dispersion.", "check_against_measurements": {"summary": "Against measurements on dense films and bulk glasses of oxides and oxynitrides, this method's mean error, and its root-mean-square error in a change, were: density 1% low and 5% (45 cases); Young's modulus 18% low and 21% (29 cases); index 1% high and 3% (34 cases); dielectric constant κ 3% low and 37% (76 cases); Tauc gap 13% low and 23% (31 cases, and 1 with no value). Over amorphous materials of all sorts, they were 1% high and 2% for 50 bond lengths, and 1% high and 13% for 53 coordination numbers. No formation energy or thermal conductivity was compared. Those cases had ε∞ from VASP's finite field at one k-point, so the index and κ with our DFT code's ε∞ haven't been compared with measurements.", "properties": {"density": {"bar": "met", "least_change_taken_as_resolved": "12%"}, "Young's modulus": {"bar": "missed, with an error in a change of 21% (23% among films), against a bar of 11% and 64% for predicting no change", "least_change_taken_as_resolved": "26%"}, "refractive index": {"bar": "missed, with an error in a change of 4.1% among films, against a bar of 3.5% and 19% for predicting no change", "least_change_taken_as_resolved": "7%"}, "dielectric constant κ": {"bar": "missed, with an error in a change of 37% (45% among films), against a bar of 15% and 90% for predicting no change", "least_change_taken_as_resolved": "57%"}, "mean bond length": {"bar": "missed, with an error in a change of 2.7% among films, against a bar of 2% and 22% for predicting no change", "least_change_taken_as_resolved": "4%"}, "mean coordination number": {"bar": "missed, with an error in a change of 13% (15% among films), against a bar of 10% and 69% for predicting no change", "least_change_taken_as_resolved": "17%"}}}, "atoms_in_the_cell": {"In": 16, "O": 54, "Zn": 30}, "density_g_per_cm3": 6.205, "youngs_modulus_gpa": 104.386, "mean_coordination": 4.696, "mean_bond_length_angstrom": 2.061, "formation_energy_ev_per_atom": -1.631, "static_dielectric_constant": 14.09, "refractive_index": 2.207, "bulk_modulus_gpa": 99.897, "shear_modulus_gpa": 39.366, "electronic_dielectric_constant": 4.503, "hse06_gap_between_levels_at_gamma_ev": 2.192, "failures": [], "structure_from_the_learned_potential": {"cubic_cell_side_angstrom": 10.8, "positions_angstrom": {"In": [[10.309, 6.98, 8.645], [9.424, 2.469, 2.941], [7.608, 6.622, 6.648], [4.338, 5.534, 4.322], [1.384, 0.184, 5.456], [1.005, 10.497, 2.093], [8.69, 10.06, 1.073], [9.228, 5.005, 0.912], [3.707, 2.062, 1.074], [7.183, 3.108, 5.429], [7.083, 10.651, 4.293], [2.237, 8.315, 7.275], [10.403, 5.407, 4.466], [6.741, 7.513, 1.513], [1.723, 3.005, 3.683], [4.832, 0.123, 6.961]], "O": [[9.03, 0.261, 9.037], [8.739, 4.185, 4.378], [4.604, 4.841, 9.463], [1.454, 0.747, 9.858], [3.327, 7.391, 5.328], [7.166, 9.455, 2.537], [8.775, 8.189, 7.677], [8.513, 10.329, 5.729], [1.575, 3.619, 8.196], [2.292, 9.308, 0.92], [0.711, 8.978, 5.801], [2.919, 1.744, 4.928], [5.278, 8.66, 0.469], [6.052, 10.183, 8.485], [5.948, 4.166, 3.927], [0.011, 4.283, 2.496], [9.199, 7.04, 5.128], [4.897, 7.182, 2.8], [4.438, 0.645, 10.549], [0.604, 8.692, 9.116], [10.069, 0.992, 1.356], [8.416, 6.491, 2.43], [7.255, 0.587, 0.383], [8.74, 5.629, 8.372], [8.067, 8.427, 10.579], [2.875, 10.284, 6.89], [8.784, 2.6, 6.805], [10.163, 9.257, 2.273], [10.067, 3.313, 10.441], [5.207, 9.999, 4.969], [3.885, 4.682, 6.288], [1.196, 6.519, 7.481], [6.776, 4.616, 6.887], [3.272, 8.534, 9.131], [0.092, 1.697, 4.294], [5.008, 1.054, 2.499], [8.067, 3.307, 1.529], [2.395, 3.49, 0.023], [1.89, 1.638, 1.995], [3.827, 1.905, 7.913], [0.891, 4.119, 5.425], [6.076, 7.113, 8.197], [0.332, 1.0, 7.088], [6.288, 6.734, 5.025], [2.658, 6.531, 0.802], [0.009, 6.029, 10.548], [5.763, 1.668, 5.912], [7.599, 1.739, 3.726], [2.264, 10.0, 3.736], [7.071, 2.756, 9.446], [0.681, 6.895, 3.406], [7.202, 5.718, 0.241], [2.877, 4.633, 3.098], [5.047, 3.652, 1.161]], "Zn": [[3.725, 4.987, 0.539], [10.575, 2.694, 6.119], [8.531, 2.074, 10.703], [6.213, 4.146, 10.475], [5.023, 8.153, 4.599], [3.405, 3.427, 9.048], [5.179, 8.474, 9.285], [4.14, 2.767, 6.118], [6.11, 1.062, 9.577], [7.515, 6.782, 9.503], [0.708, 2.128, 0.335], [6.31, 2.815, 2.491], [8.981, 0.717, 7.153], [3.916, 0.355, 3.904], [2.967, 10.269, 10.08], [1.478, 5.665, 2.084], [9.628, 8.794, 5.993], [7.358, 5.553, 3.79], [1.828, 8.125, 4.337], [9.642, 7.774, 3.241], [5.148, 5.393, 7.691], [2.012, 4.946, 6.818], [1.746, 7.793, 10.431], [5.689, 10.486, 1.218], [3.698, 8.074, 1.552], [0.752, 4.403, 9.733], [7.886, 9.494, 8.863], [1.891, 1.587, 8.113], [0.025, 10.504, 9.097], [8.096, 3.804, 8.187]]}}, "structure_relaxed_by_dft": {"cubic_cell_side_angstrom": 10.766, "positions_angstrom": {"In": [[10.263, 6.983, 8.636], [9.403, 2.454, 2.923], [7.595, 6.607, 6.62], [4.338, 5.507, 4.287], [1.362, 0.176, 5.43], [1.003, 10.482, 2.078], [8.655, 10.036, 1.098], [9.195, 4.989, 0.892], [3.69, 2.055, 1.074], [7.175, 3.094, 5.409], [7.04, 10.618, 4.283], [2.234, 8.277, 7.234], [10.377, 5.391, 4.427], [6.716, 7.476, 1.525], [1.722, 3.002, 3.68], [4.815, 0.113, 6.944]], "O": [[8.981, 0.296, 9.049], [8.727, 4.158, 4.362], [4.596, 4.85, 9.424], [1.458, 0.76, 9.843], [3.3, 7.362, 5.349], [7.126, 9.397, 2.547], [8.74, 8.181, 7.665], [8.448, 10.291, 5.736], [1.579, 3.582, 8.14], [2.27, 9.279, 0.92], [0.711, 8.934, 5.771], [2.903, 1.738, 4.931], [5.261, 8.609, 0.465], [6.037, 10.147, 8.463], [5.932, 4.134, 3.909], [0.02, 4.253, 2.471], [9.181, 7.009, 5.133], [4.87, 7.152, 2.802], [4.412, 0.632, 10.526], [0.591, 8.692, 9.077], [10.039, 1.004, 1.317], [8.414, 6.461, 2.419], [7.215, 0.585, 0.419], [8.718, 5.618, 8.362], [8.077, 8.395, 10.573], [2.848, 10.266, 6.879], [8.766, 2.602, 6.79], [10.094, 9.32, 2.392], [10.031, 3.331, 10.364], [5.175, 9.961, 4.97], [3.881, 4.667, 6.242], [1.19, 6.485, 7.499], [6.766, 4.606, 6.856], [3.254, 8.492, 9.087], [0.096, 1.676, 4.287], [4.994, 1.046, 2.5], [8.053, 3.296, 1.509], [2.385, 3.491, 0.012], [1.884, 1.649, 2.001], [3.854, 1.892, 7.904], [0.89, 4.114, 5.4], [6.059, 7.104, 8.144], [0.315, 0.969, 7.083], [6.277, 6.711, 4.999], [2.654, 6.52, 0.788], [0.016, 6.033, 10.523], [5.767, 1.644, 5.885], [7.596, 1.72, 3.71], [2.258, 9.966, 3.716], [7.053, 2.735, 9.41], [0.677, 6.873, 3.362], [7.16, 5.707, 0.255], [2.873, 4.618, 3.076], [5.031, 3.635, 1.149]], "Zn": [[3.727, 4.99, 0.531], [10.562, 2.691, 6.128], [8.538, 2.025, 10.631], [6.202, 4.122, 10.434], [4.999, 8.124, 4.614], [3.406, 3.421, 9.013], [5.158, 8.443, 9.254], [4.143, 2.755, 6.102], [6.082, 1.06, 9.561], [7.464, 6.763, 9.476], [0.716, 2.166, 0.329], [6.307, 2.787, 2.463], [8.927, 0.722, 7.147], [3.898, 0.347, 3.896], [2.95, 10.226, 10.028], [1.465, 5.635, 2.033], [9.601, 8.786, 5.984], [7.347, 5.52, 3.769], [1.828, 8.09, 4.295], [9.606, 7.763, 3.248], [5.128, 5.384, 7.642], [2.017, 4.939, 6.783], [1.725, 7.768, 10.39], [5.648, 10.431, 1.218], [3.673, 8.055, 1.559], [0.754, 4.411, 9.658], [7.86, 9.47, 8.862], [1.915, 1.548, 8.078], [0.024, 10.508, 9.044], [8.083, 3.799, 8.172]]}}, "run_times": ["melt and quench on the learned potential PET-MAD-S 1.6 (98 atoms): 2,513 s on 16 vCPUs (AMD EPYC).", "r²SCAN response to a field in our DFT code, 4 runs (98 to 100 atoms): 30 to 31 s each on one H100."]}